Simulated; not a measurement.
{"formula": "Ni3PtCu3", "space_group": "P6_3/m", "property": "orbital make-up of the electronic states", "method": {"name": "r²SCAN, with Löwdin's projections of the states", "program": "our DFT code", "known_error": "In our tests on 61 crystals, our DFT code and VASP agreed within 0.05 eV on a centre and 1 point on a share nine times in ten, but another choice of orbitals often changes a share by 10 to 60% of itself, and typically moves a centre by 0.1 eV, or by 0.3 for an early metal's d and 0.7 for a metal's p."}, "notes": ["Our DFT code projects the states on free atoms' orbitals, made orthogonal by Löwdin's method, and our own script averages over energy, so counts and shares are approximate.", "A shell's centre is the mean energy of the middle 80% of its filled states, over all its element's atoms, and its marks are the means around their 10% and 90% points. Its count includes its share of the bonds, so a formally empty shell has one too.", "Energies are from the Fermi level, and states are counted down to −12 eV. A shell may have gaps between its marks, so its centre is a mean and needn't be a level. Weight in a distant band can pull a mark far out, and the centre too.", "Densities of states are of both spins, and are converged to about 5%, except beside narrow peaks and in dips. Those at the Fermi level are averaged over about 0.1 eV, so beside a steep edge they take in its tail.", "The rest of the states lies in shells that aren't named, such as most elements' outer s, or in no orbital, as between the atoms. Most metals' empty p shells aren't projected on, so their neighbours' counts and shares take in part of that weight.", "These states are calculated without spin–orbit coupling, which would split Pt 5d.", "The remaining notes are on the crystal's structure and ground state.", "r²SCAN can give a metal moments that are too large, or that the real one lacks, and can choose the wrong order."], "values": {"filled_shells": {"Ni 3d": {"electrons_per_atom": 8.8, "centre_eV": -1.92, "lower_mark_eV": -4.2, "upper_mark_eV": -0.6}, "Pt 5d": {"electrons_per_atom": 9.1, "centre_eV": -4.07, "lower_mark_eV": -5.7, "upper_mark_eV": -1.0}, "Cu 3d": {"electrons_per_atom": 9.8, "centre_eV": -2.85, "lower_mark_eV": -4.4, "upper_mark_eV": -1.4}}, "states_at_the_fermi_level_per_eV_per_atom": 0.83, "mean_states_per_eV_per_atom_in_ranges_from_the_fermi_level": {"−1.5 to 0 eV": 1.65, "−0.3 to 0 eV": 0.72, "0 to 0.3 eV": 0.9, "0 to 1.5 eV": 0.47}, "shares_at_the_fermi_level_percent": {"Ni 3d": 66, "Pt 5d": 12, "Cu 3d": 8, "the rest": 14}, "states_at_the_fermi_level_per_eV_per_atom_of_its_element": {"Ni 3d": 1.28, "Pt 5d": 0.71, "Cu 3d": 0.15}}, "structure": {"cell": {"a": 6.705, "c": 4.208}, "sites": [["Ni", "6h", 0.4819, 0.099, 0.25], ["Pt", "2c", "1/3", "2/3", 0.25], ["Cu", "6h", 0.0419, 0.8101, 0.25]], "relaxed_in": "r²SCAN", "starting_structure": "a calculated one from the Alexandria database"}, "ground_state": {"method": "r²SCAN", "program": "our DFT code", "energy_above_hull_meV_per_atom": 79, "magnetic_order": "ferromagnetic"}, "notes_on_the_results": {"notes": ["Within 1.5 eV of the Fermi level the density of states, per eV and atom and averaged over about 0.1 eV, is highest (2.57) at −1.30 eV. Within 1.5 eV of the Fermi level it is lowest (0.28) at the upper end of that range."]}, "run_times": {"this_property": ["Our DFT code, r²SCAN single point with density of states (14 atoms, 324 k-points, 2,304-point k-mesh for the density of states, spin-polarised): 2.6 min on 16 vCPUs (Intel Xeon)."]}}